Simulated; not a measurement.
{"reaction": "HfCp2Me2 → HfCp2Me + Me", "what": "Loss of Me from bis(cyclopentadienyl)dimethylhafnium as a radical, in the gas", "ligands": {"Cp": "cyclopentadienyl", "Me": "methyl"}, "about": "Each species is calculated as one uncharged molecule in vacuum, in its lowest form found, whatever its form in a real solid, liquid or vapour. Molecules are chosen to fill series, and some have never been made.", "series": ["Loss of Me from MCp2Me2 as a radical, in the gas", "Loss of X from HfCp2X2 as a radical, in the gas", "Loss of Me from HfMeₙCp₄₋ₙ as a radical, in the gas"], "method": {"program": "The DFT code, in Gaussian basis sets, with all electrons and scalar relativity (X2C).", "structures": "Shapes, conformers and spins were searched with the learned potential OrbMol-v2. The lowest few of each spin were then relaxed in PBE0-D3(BJ), which also gave the harmonic vibrations. That used x2c-TZVPPall on C and H, and the energies' basis on other atoms.", "energies": "Single points on those structures, each with a search for lower electronic states, in x2c-TZVPPall (quadruple zeta from K on) with added diffuse functions, and with no counterpoise correction. Open shells are unrestricted, and so is a singlet where that lowers it. Each species has the spin that is lowest in ωB97M-V, which is the main method. ωB97M(2) is a double hybrid. Its second-order term can fail badly for a partly filled d shell, above all in the first row.", "CCSD(T)": "On restricted Hartree–Fock orbitals, in x2c-TZVPPall, plus MP2's change on going to x2c-QZVPPall with added diffuse functions. Hf to Hg instead have cc-pwCVTZ-PP and cc-pwCVQZ-PP, with core potentials. The valence is correlated, with any shells just under it, and the rest is frozen. It isn't extrapolated to a complete basis.", "thermal_terms": "An ideal gas at 1 bar, of rigid rotors with PBE0-D3(BJ)'s unscaled harmonic vibrations. The entropy of modes under about 100 cm⁻¹ is damped by Grimme's formula. Only one conformer counts, so entropies and free energies of floppy molecules are rough. All the methods share these terms, and the spin–orbit shift.", "charges_and_bond_orders": "Intrinsic charges and spin populations come from the DFT code's own form of intrinsic atomic orbitals, and bond orders are Wiberg–Mayer indices in similar orbitals.", "spin_orbit_coupling": "Its shift is that of self-consistent two-component PBE0, in a triple-zeta basis with spin–orbit core potentials on heavy atoms. A light degenerate radical has its first-order lowering instead, and a free F, Cl or Br atom has its hydride's shift plus that lowering (an atom's from the DFT code's built-in PBE atom)."}, "check_against_measurements": "This reaction counts as unchecked, as the check had too few cases like it. On 30 measured transition metals' bond enthalpies (nearly all to F, Cl or methyl, and none of them to Zr or Hf), ωB97M-V is off by a mean of 18 kJ/mol (4.8%), and passes the marks that were set beforehand.", "check_of_the_search": "Of 139 random reactions that were searched again, with 2.5 times the effort and other random starts, 0 of 263 species and 2 of 32 saddles came out over 4 kJ/mol lower. The largest fall in a barrier was 41 kJ/mol (13%). The reaction enthalpies moved by a mean of 0.1 kJ/mol (0.04%). That leaves out 1 whose repeat hadn't ended.", "products_less_reactants": {"enthalpy_at_298_K_kJ_per_mol": {"ωB97M-V": 288.9, "PBE0-D3(BJ)": 274.3, "r²SCAN-D4": 263.0, "ωB97M(2)": 290.6, "CCSD(T)": 284.4}, "agreement": "The 5 values agree on its sign. They span 28 kJ/mol, or 10% of ωB97M-V's.", "its_parts_kJ_per_mol": {"ωB97M-V electronic energy": 302.4, "spin–orbit shift": -0.1, "PBE0-D3(BJ) zero-point energy": -18.8, "heating to 298 K": 5.5}, "PBE0-D3(BJ)_entropy_at_298_K_J_per_mol_K": 180, "ωB97M-V_Gibbs_energy_at_1_bar_kJ_per_mol": {"298 K": 235, "500 K": 200, "700 K": 166}, "D3(BJ)_dispersion's_part_of_PBE0's_value_kJ_per_mol": 15.5}, "the_broken_bond_in_PBE0-D3(BJ)": {"ligand": "Me", "distances_Å": {"Hf–C": 2.247}, "bond_order": 0.82, "relaxed_force_constant_N_per_m": 174, "ligand's_intrinsic_charge_e": -0.39, "ligand's_Bader_charge_e": -0.57, "electronic_energy_to_part_the_unrelaxed_fragments_kJ_per_mol": 354, "their_relaxation_afterwards_kJ_per_mol": {"the rest": -25, "the ligand": -40}}, "ceilings_on_the_rate": {"method": "A rough ceiling, as no path was searched: the equilibrium constant, times the rate at which the two products would rejoin if every collision of hard spheres 5 Å across did so, and at most kT/h. A barrier to rejoining, a change of spin or the need to line up makes the real rate lower, perhaps by powers of ten. It's the forward rate alone, in the high-pressure limit, so a small molecule at a reactor's pressure can be far slower, and a surface far faster. The rates aren't checked against measurements, and an error of 10 kJ/mol changes one 8-fold at 300 °C. The methods share their entropies, whose error can be tenfold too, and isn't in the spread.", "200 °C": {"log10_of_the_rate_per_s": {"ωB97M-V": -12.6, "PBE0-D3(BJ)": -11.0, "r²SCAN-D4": -9.7, "ωB97M(2)": -12.8, "CCSD(T)": -12.1}, "spread_across_methods_in_powers_of_ten": 3.0, "in_ωB97M-V": {"set_by": "the products' parting", "ΔH_kJ_per_mol": 289, "log10_of_the_prefactor_of_exp(−ΔH/RT)_per_s": 19.3}}, "300 °C": {"log10_of_the_rate_per_s": {"ωB97M-V": -7.1, "PBE0-D3(BJ)": -5.8, "r²SCAN-D4": -4.8, "ωB97M(2)": -7.3, "CCSD(T)": -6.7}, "spread_across_methods_in_powers_of_ten": 2.5, "in_ωB97M-V": {"set_by": "the products' parting", "ΔH_kJ_per_mol": 288, "log10_of_the_prefactor_of_exp(−ΔH/RT)_per_s": 19.1}}, "400 °C": {"log10_of_the_rate_per_s": {"ωB97M-V": -3.3, "PBE0-D3(BJ)": -2.2, "r²SCAN-D4": -1.3, "ωB97M(2)": -3.4, "CCSD(T)": -3.0}, "spread_across_methods_in_powers_of_ten": 2.1, "in_ωB97M-V": {"set_by": "the products' parting", "ΔH_kJ_per_mol": 287, "log10_of_the_prefactor_of_exp(−ΔH/RT)_per_s": 19.0}}}, "species": [{"species": "HfCp2Me2", "name": "bis(cyclopentadienyl)dimethylhafnium", "formula": "C12H16Hf", "spin": "singlet", "starts_relaxed": {"by the learned potential": 32, "by DFT, until clearly higher": 1}, "in_PBE0-D3(BJ)": {"bonds_to_the_centre": [{"ligand": "Cp", "count": 2, "binds": "by 5 of its 5 possible donor atoms", "distances_Å": {"Hf–C": [2.488, 2.497, 2.52, 2.522, 2.531]}, "sum_of_those_bonds'_orders": 1.21, "ligand's_intrinsic_charge_e": -0.27}, {"ligand": "Me", "count": 2, "distances_Å": {"Hf–C": 2.247}, "bond_order": 0.82, "relaxed_force_constant_N_per_m": 174, "ligand's_intrinsic_charge_e": -0.39}], "angles_degrees": {"C–Hf–C": [98], "C–Hf–Cp": [105], "Cp–Hf–Cp": [133]}, "centre's_charge_e": {"intrinsic": 1.31, "Bader": 2.19}, "dipole_moment_D": 1.89, "highest_filled_level_eV": -6.86, "orbital_gap_eV": 6.06, "zero_point_energy_kJ_per_mol": 627.8, "entropy_at_298_K_J_per_mol_K": 491, "strongest_harmonic_infrared_bands_[cm⁻¹,km/mol]": [[819, 164], [828, 183], [1044, 48], [1176, 47], [3097, 55]], "atoms_Å": "Hf 0.000 0.000 0.000; C -0.394 2.349 -0.750; C 0.907 2.344 -0.211; C 0.804 2.094 1.172; C -0.558 1.952 1.493; C -1.303 2.098 0.305; H -0.653 2.520 -1.783; H 1.824 2.482 -0.762; H 1.630 1.996 1.859; H -0.960 1.740 2.471; H -2.377 2.049 0.221; C 0.063 -1.572 -1.969; C -0.755 -0.478 -2.322; C -1.916 -0.526 -1.514; C -1.803 -1.637 -0.658; C -0.580 -2.280 -0.937; H 1.025 -1.807 -2.395; H -0.541 0.251 -3.087; H -2.742 0.167 -1.551; H -2.515 -1.934 0.096; H -0.190 -3.145 -0.424; C -0.343 -0.993 1.986; H 0.316 -0.561 2.747; H -1.367 -0.899 2.365; H -0.125 -2.064 1.929; C 2.192 -0.460 -0.184; H 2.648 -0.112 -1.117; H 2.755 0.000 0.634; H 2.360 -1.541 -0.134"}}, {"species": "HfCp2Me", "name": "bis(cyclopentadienyl)(methyl)hafnium", "formula": "C11H13Hf", "spin": "doublet", "⟨S²⟩_in_ωB97M-V": 0.752, "starts_relaxed": {"by the learned potential": 32, "by DFT, until clearly higher": 1}, "in_PBE0-D3(BJ)": {"bonds_to_the_centre": [{"ligand": "Cp", "count": 1, "binds": "by 5 of its 5 possible donor atoms", "distances_Å": {"Hf–C": [2.445, 2.454, 2.489, 2.489, 2.508]}, "sum_of_those_bonds'_orders": 1.32, "ligand's_intrinsic_charge_e": -0.32}, {"ligand": "Cp", "count": 1, "binds": "by 5 of its 5 possible donor atoms", "distances_Å": {"Hf–C": [2.452, 2.46, 2.466, 2.503, 2.505]}, "sum_of_those_bonds'_orders": 1.33, "ligand's_intrinsic_charge_e": -0.32}, {"ligand": "Me", "count": 1, "distances_Å": {"Hf–C": 2.249}, "bond_order": 0.79, "relaxed_force_constant_N_per_m": 170, "ligand's_intrinsic_charge_e": -0.42}], "angles_degrees": {"C–Hf–Cp": [111], "Cp–Hf–Cp": [138]}, "centre's_charge_e": {"intrinsic": 1.06, "Bader": 1.84}, "centre's_intrinsic_spin_population": 0.91, "dipole_moment_D": 1.47, "highest_filled_level_eV": -4.11, "orbital_gap_eV": 2.99, "zero_point_energy_kJ_per_mol": 530.8, "entropy_at_298_K_J_per_mol_K": 476, "strongest_harmonic_infrared_bands_[cm⁻¹,km/mol]": [[794, 118], [814, 64], [825, 45], [1036, 54], [1163, 38]], "atoms_Å": "Hf 0.000 0.000 0.000; C 1.875 1.633 -0.106; C 1.773 1.174 1.225; C 0.532 1.618 1.753; C -0.110 2.373 0.743; C 0.711 2.371 -0.403; H 2.695 1.446 -0.782; H 2.502 0.570 1.742; H 0.176 1.470 2.760; H -1.074 2.849 0.829; H 0.486 2.843 -1.347; C -1.459 -0.187 -1.971; C -2.172 0.552 -0.994; C -2.446 -0.303 0.100; C -1.931 -1.581 -0.221; C -1.331 -1.510 -1.488; H -1.133 0.174 -2.934; H -2.450 1.592 -1.069; H -2.989 -0.043 0.995; H -1.954 -2.450 0.419; H -0.815 -2.316 -1.986; C 1.316 -1.778 0.407; H 1.338 -1.917 1.499; H 1.000 -2.730 -0.026; H 2.356 -1.606 0.107"}}, {"species": "Me", "name": "methyl radical", "formula": "CH3", "smiles": "[CH3]", "spin": "doublet", "⟨S²⟩_in_ωB97M-V": 0.753}], "run_times": ["search over shapes, conformers and spins, with the learned potential OrbMol-v2, 3 runs (4 to 29 atoms): 14 to 237 s each on 4 vCPUs (AMD EPYC).", "PBE0-D3(BJ) relaxations and vibrations, in the DFT code, 2 runs (25 to 29 atoms): 218 to 537 s each on 16 vCPUs (AMD EPYC).", "single points in four functionals, with PBE0's charges and bond orders, in the DFT code, 2 runs (25 to 29 atoms): 126 to 301 s each on 16 vCPUs (AMD EPYC).", "PBE0-D3(BJ) relaxations and vibrations, in the DFT code (4 atoms): 14 s on 4 vCPUs (Intel Xeon).", "single points in four functionals, with PBE0's charges and bond orders, in the DFT code (4 atoms): 15 s on 4 vCPUs (AMD EPYC).", "PBE0 single points without and with spin–orbit coupling, in the DFT code (29 atoms): 22 s on 16 vCPUs (AMD EPYC).", "CCSD(T) in a triple-zeta basis, and MP2 in a quadruple-zeta one, in the DFT code (29 atoms): 75 s on one H100.", "PBE0 single points without and with spin–orbit coupling, in the DFT code (25 atoms): 152 s on 8 vCPUs (AMD EPYC).", "CCSD(T) in a triple-zeta basis, and MP2 in a quadruple-zeta one, in the DFT code (25 atoms): 144 s on one H200.", "PBE0 single points without and with spin–orbit coupling, in the DFT code (4 atoms): 3 s on 4 vCPUs (AMD EPYC).", "CCSD(T) in a triple-zeta basis, and MP2 in a quadruple-zeta one, in the DFT code (4 atoms): 4 s on 4 vCPUs (AMD EPYC).", "PBE0-D3(BJ) single points of the two unrelaxed fragments, in the DFT code (25 atoms): 19 s on 8 vCPUs (AMD EPYC)."]}